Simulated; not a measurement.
{"formula": "NiZnSn", "space_group": "F-43m", "property": "plasma frequency and Fermi velocity", "method": {"name": "r²SCAN", "program": "The DFT code and BoltzTraP2 26.3.1", "known_error": "In our tests on 28 metals, its plasma frequencies missed the measured ones by 13% in the median and were mostly too high, most of all in the magnets Fe and FeSn, at 1.7 and 2.6 times the measured."}, "notes": ["BoltzTraP2 interpolated the bands from 145 irreducible k-points. The sums over the Fermi surface are at 300 K, without spin–orbit coupling. The plasma frequency is Drude's, unscreened. All electrons are taken to have one mean free path λ, which isn't calculated. Correlations that make electrons heavier are left out."], "structure": {"cell": {"a": 5.88}, "sites": [["Ni", "4a", 0, 0, 0], ["Zn", "4c", 0.25, 0.25, 0.25], ["Sn", "4d", 0.75, 0.75, 0.75]], "relaxed_in": "r²SCAN", "starting_structure": "a calculated one from the Open Quantum Materials Database"}, "values": {"plasma_frequency_eV": 8.03, "rms_fermi_velocity_1e5_m_per_s": 10.0, "resistivity_times_mean_free_path_1e-16_ohm_m2": 7.71}, "ground_state": {"method": "r²SCAN", "program": "dft", "energy_above_hull_meV_per_atom": 36, "magnetic_order": "none"}, "notes_on_the_results": {"notes": ["On their own k-mesh, these sums have 0.41 states per eV and atom at the Fermi level."]}, "run_times": {"this_property": ["r²SCAN single point with band energies, 3 runs (3 atoms, 1,024 k-points): from 8 s (bands at 56 k-points) to 11 s (bands at 320 k-points) on 4 vCPUs (AMD EPYC), summing to 28 s.", "BoltzTraP2, band interpolation and Boltzmann transport, 2 runs (3 atoms, 3 bands): 7 s (145 irreducible k-points) and 8 s (56 irreducible k-points) on 4 vCPUs (AMD EPYC).", "Together these used 2.9 vCPU-minutes."]}}